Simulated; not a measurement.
{"formula": "Ba3V2O8", "space_group": "R-3m", "property": "point defect", "of": {"defect": "interstitial V"}, "method": {"name": "r²SCAN supercell at one k-point, searched from several starting structures in PBEsol, corrected for its size, and set against HSE06's band edges", "program": "VASP 6.6.1, with our DFT code for the band edges and the permittivity, and pydefect 0.10.1 for the correction", "known_error": "This sort of defect wasn't checked systematically, but donors' levels deeper than 0.1 eV were 0.4 eV from measured ones on average, and anion vacancies' 0.6 eV; formation energies were 0.5 eV off for Schottky and Frenkel pairs, nearly all in halides, and a like calculation of neutral oxygen vacancies was 0.8 eV off."}, "notes": ["Charges from +5 to +1 were calculated, in a supercell of 52 atoms whose images lie 9.8 Å apart. There, at one mean-value k-point, away from Γ, VASP relaxed 19 defect structures with PBEsol, and then, with r²SCAN, the best at each charge that the defect held. A relaxation stops, often at its first step in the second functional, once it is predicted to gain under 4 meV more in the first or 8 meV in the second, and that gain is counted. One that runs out of steps may have up to 50 meV left. The size correction (after Kumagai and Oba) uses a static permittivity of 10 to 24 by axis.", "Only its likeliest places were calculated, so a lower one may have been missed. Only the nearest neighbours are listed, so longer bonds may be left out.", "The remaining notes are on the crystal's structure and ground state.", "In our tests on thirteen oxides of pentavalent V, the gap in r²SCAN was from 13% narrower than the measured one to 30% wider, and more often wider."], "caution": "Some of these results are doubtful; see the notes after them.", "structure": {"cell": {"a": 5.79, "c": 21.344}, "sites": [["Ba", "3a", 0, 0, 0], ["Ba", "6c", 0, 0, 0.2051], ["V", "6c", 0, 0, 0.4072], ["O", "6c", 0, 0, 0.3276], ["O", "18h", 0.161, 0.839, 0.5657]], "relaxed_in": "r²SCAN", "starting_structure": "a measured one from the Crystallography Open Database"}, "values": {"stable_charges": null, "transition_levels": null, "formation_energy_with_fermi_level_at_valence_band_top_eV": null, "formation_energy_with_fermi_level_in_mid_gap_eV": null}, "ground_state": {"method": "r²SCAN", "program": "our DFT code", "energy_above_hull_meV_per_atom": 0, "magnetic_order": "none"}, "notes_on_the_results": {"notes": ["The band edges are HSE06's, by our DFT code, 5.4 eV apart. Aligned by the mean electrostatic potential, HSE06's valence-band top lies 0.71 eV below r²SCAN's, and its conduction-band bottom 0.54 eV above r²SCAN's, whose gap is 4.14 eV with the supercell's settings. Unless it is said below, a deep level stays put while those edges move, so its depth changes by that edge's shift.", "The defect's levels aren't settled, since at a charge of +5 the whole cell rearranged.", "The study goes on without counting those runs of the defect, so none of the numbers below is settled. As the Fermi level rises through the gap, the defect's charge goes from +4 to +3, then +2, then +1, then 0. (+4/+3) lies 0.64 eV above the valence-band top and 4.74 eV below the conduction-band bottom. (+3/+2) lies 0.67 eV above the valence-band top and 4.72 eV below the conduction-band bottom. (+2/+1) lies 3.47 eV above the valence-band top and 1.91 eV below the conduction-band bottom. (+1/0) isn't settled: at a charge of 0, a further electron may well be held like the one before it, but this method can't show by how much. It isn't known whether the defect can turn negative.", "At a charge of +3, with two unpaired electrons and 89% of the atoms' spin on one V, it has 6 O at 2.00 to 2.05 Å and 2 V at 2.33 Å. At a charge of +2, with one unpaired electron and 65% of the atoms' spin on one V, it has 5 O at 1.68 to 2.02 Å, and one V atom has moved 1.0 Å away from it. At a charge of +4, with one unpaired electron and 86% of the atoms' spin on one V, it has 6 O at 1.95 Å and 2 V at 2.32 Å. At a charge of +1, with two unpaired electrons and 74% of the atoms' spin on two V, it has 5 O at 1.69 to 2.04 Å, and one V atom has moved 1.0 Å away from it.", "Formation energy, not settled: 0.05 eV with the Fermi level in mid-gap (−6.64 eV at the valence-band top and 3.43 eV or less at the conduction-band bottom), under the conditions of growth that favour the defect most, with a chemical potential, counted from the element at 0 K, of −0.04 eV for V, in equilibrium with solid Ba₂VO₄ from the Materials Project and solid Ba₈V₇O₂₂ from the Materials Project. Under the conditions that favour it least, it costs 9.38 eV more. Where the energy is below zero, the defect would form until it had moved the Fermi level.", "At a charge of +1 the defect can capture a hole from the valence-band top, which frees 3.47 eV. Its luminescence isn't settled, since its levels aren't, so these numbers are only for information. The atoms then move, by 2.7 amu^½ Å in mass-weighted distance, and give 0.78 eV to phonons, so the emission peaks at 2.69 eV. Of that relaxation, 0.36 eV is the correction for the cell's size, mostly for the ions' polarisation beyond it. The motion and its forces are only those within the cell. By the forces that set off that motion, the phonons' mean energy is 68 meV, and so the Huang–Rhys factor is 12. That makes the band 0.54 eV wide at half its height in the cold, and 0.58 eV at 300 K. The two states' parabolas cross 2.3 eV up, which is the classical barrier to capture without light. Any error in HSE06's gap passes into these energies.", "At a charge of +5 and +3 at least one starting structure didn't settle, or rearranged the whole cell, and is left out. Where V has a partly filled d or f shell, its levels are less sure, since r²SCAN misplaces such a shell.", "These further numbers aren't settled. Another state at a charge of +5 isn't counted, since the whole cell rearranged. If it is counted, then by r²SCAN's own states, at +5, +4, +3, +2 and +1, (+5/+2) lies 2.41 eV above the valence-band top."]}, "run_times": {"this_property": ["Our DFT code, r²SCAN single point (13 atoms, 4×4×4 k-mesh): 16 s on 4 vCPUs (Intel Xeon Platinum 8488C).", "Our DFT code, HSE06 single point with band energies (13 atoms, 25 k-points, bands at 3 k-points): 24 s on 16 vCPUs (AMD EPYC).", "Our DFT code, r²SCAN single point with band energies (13 atoms, 108 k-points, bands at 4 k-points): 6 s on 4 vCPUs (AMD EPYC).", "Our DFT code, r²SCAN DFPT Γ-point phonons, permittivity and Born charges with their ground state (13 atoms, 4×4×4 k-mesh, 4×4×4 k-mesh for the density and further k-points of its own for the field's response): 41 s on 4 vCPUs (AMD EPYC 9R45).", "pydefect, finite-size charge corrections, 32 runs: 2 to 3 s each on 4 vCPUs (Intel Xeon), summing to 67 s.", "Its runs, timed or not, include those on the perfect crystal, and any on an element, but not those behind its hull of competing phases."]}}